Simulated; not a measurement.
{"series": "Capture at the levels of Cl_C–V_Si in 4H-SiC", "what_changes": "the charge", "about": "These values are gathered from the members' own records, and the series may have further members that aren't given here. A pair of members is compared in the methods that have both. The methods disagree on it if two put it in opposite orders, each by more than any stated margin, and it's otherwise too close to tell if one is within that margin. Signs are counted likewise. A percentage is null where the mean size is within the margin. Agreement between methods doesn't show that they're right.", "quantities": [{"quantity": "the level above the valence band, in eV", "methods_and_checks": ["DFT, in supercells of 120 to 224 sites, with the screened hybrid HSE06, r²SCAN with 1/ε∞ of exact exchange (DD-r²SCAN), the middle-range hybrid HISS and plain r²SCAN. Each has its own band edges and its own curves, along the line between the two charges' minima. A small v is a vacancy. HSE06's levels passed their lab check, missing 55 measured ones, mostly in Si, Ge and GaN, by 0.13 eV on average (10% of the gap), while HISS's and r²SCAN's failed it. HSE06's differences within a host missed by 0.14 eV, nearly their own mean size, its only three in oxides were about 0.4 eV too shallow, and no gate oxide or silicon nitride was checked."], "members": [{"member": "(+3/+2)", "note": "It lies on the quasi-cubic site of C and the quasi-cubic site of Si.", "HSE06": 0.63, "DD-r²SCAN": 0.7, "HISS": 0.64, "r²SCAN": 0.41}, {"member": "(+2/+1)", "note": "It lies on the quasi-cubic site of C and the quasi-cubic site of Si. Its own record has further notes.", "HSE06": 2.24, "DD-r²SCAN": 2.34, "HISS": 2.59, "r²SCAN": 1.78}, {"member": "(+1/0)", "note": "It lies on the quasi-cubic site of C and the quasi-cubic site of Si. Its own record has further notes.", "HSE06": 2.67, "DD-r²SCAN": 2.87, "HISS": 3.09, "r²SCAN": 2.26}, {"member": "(0/-1)", "note": "It lies on the hexagonal site of C and the hexagonal site of Si. Its own record has further notes.", "HSE06": 2.79, "DD-r²SCAN": 2.96, "HISS": 3.19, "r²SCAN": 2.38}], "agreement": {"margin": 0.03, "all methods": {"on_each_member's_sign": {"agree": 4, "disagree": 0}, "on_each_pair's_order": {"agree": 6, "disagree": 0}}, "DD-r²SCAN against HSE06": {"on_each_member's_sign": {"agree": 4, "disagree": 0}, "on_each_pair's_order": {"agree": 6, "disagree": 0}, "mean_difference": 0.135, "mean_absolute_difference_as_percent_of_the_mean_size": 6.5, "mean_absolute_difference_in_changes_between_members_as_percent_of_their_mean_size": 6.7}, "HISS against HSE06": {"on_each_member's_sign": {"agree": 4, "disagree": 0}, "on_each_pair's_order": {"agree": 6, "disagree": 0}, "mean_difference": 0.295, "mean_absolute_difference_as_percent_of_the_mean_size": 14.2, "mean_absolute_difference_in_changes_between_members_as_percent_of_their_mean_size": 18.5}, "r²SCAN against HSE06": {"on_each_member's_sign": {"agree": 4, "disagree": 0}, "on_each_pair's_order": {"agree": 6, "disagree": 0}, "mean_difference": -0.375, "mean_absolute_difference_as_percent_of_the_mean_size": 18.0, "mean_absolute_difference_in_changes_between_members_as_percent_of_their_mean_size": 10.4}}}, {"quantity": "the mean of the two charges' relaxation energies, in eV", "methods_and_checks": ["DFT, in supercells of 120 to 224 sites, with the screened hybrid HSE06, r²SCAN with 1/ε∞ of exact exchange (DD-r²SCAN), the middle-range hybrid HISS and plain r²SCAN. Each has its own band edges and its own curves, along the line between the two charges' minima. A small v is a vacancy. These missed their lab check: 20 in HSE06, mostly in GaN, were too large by 0.17 eV on average (53% of their mean), as an offset and not a factor, though changes within a host were good to 28%."], "members": [{"member": "(+3/+2)", "note": "It lies on the quasi-cubic site of C and the quasi-cubic site of Si.", "HSE06": 0.49, "DD-r²SCAN": 0.49, "HISS": 0.54, "r²SCAN": 0.44}, {"member": "(+2/+1)", "note": "It lies on the quasi-cubic site of C and the quasi-cubic site of Si. Its own record has further notes.", "HSE06": 0.46, "DD-r²SCAN": 0.57, "HISS": 0.6, "r²SCAN": 0.46}, {"member": "(+1/0)", "note": "It lies on the quasi-cubic site of C and the quasi-cubic site of Si. Its own record has further notes.", "HSE06": 0.37, "DD-r²SCAN": 0.43, "HISS": 0.48, "r²SCAN": 0.31}, {"member": "(0/-1)", "note": "It lies on the hexagonal site of C and the hexagonal site of Si. Its own record has further notes.", "HSE06": 0.4, "DD-r²SCAN": 0.46, "HISS": 0.51, "r²SCAN": 0.36}], "agreement": {"margin": 0.03, "all methods": {"on_each_member's_sign": {"agree": 4, "disagree": 0}, "on_each_pair's_order": {"agree": 3, "disagree": 0, "too_close_to_tell": 3}}, "DD-r²SCAN against HSE06": {"on_each_member's_sign": {"agree": 4, "disagree": 0}, "on_each_pair's_order": {"agree": 3, "disagree": 0, "too_close_to_tell": 3}, "mean_difference": 0.0575, "mean_absolute_difference_as_percent_of_the_mean_size": 13.4, "mean_absolute_difference_in_changes_between_members_as_percent_of_their_mean_size": 78.6}, "HISS against HSE06": {"on_each_member's_sign": {"agree": 4, "disagree": 0}, "on_each_pair's_order": {"agree": 3, "disagree": 0, "too_close_to_tell": 3}, "mean_difference": 0.102, "mean_absolute_difference_as_percent_of_the_mean_size": 23.8, "mean_absolute_difference_in_changes_between_members_as_percent_of_their_mean_size": 64.3}, "r²SCAN against HSE06": {"on_each_member's_sign": {"agree": 4, "disagree": 0}, "on_each_pair's_order": {"agree": 4, "disagree": 0}, "mean_difference": -0.0375, "mean_absolute_difference_as_percent_of_the_mean_size": 8.7, "mean_absolute_difference_in_changes_between_members_as_percent_of_their_mean_size": 45.2}}}, {"quantity": "the classical barrier to capturing an electron, in eV, where the level is in the gap and the curves give one under 2.5", "methods_and_checks": ["DFT, in supercells of 120 to 224 sites, with the screened hybrid HSE06, r²SCAN with 1/ε∞ of exact exchange (DD-r²SCAN), the middle-range hybrid HISS and plain r²SCAN. Each has its own band edges and its own curves, along the line between the two charges' minima. A small v is a vacancy. These missed their lab check: half of 16 in HSE06 were 0.12 to 2.3 eV where the measured activation energy is under 0.09, so a high one doesn't show that the real capture is slow."], "members": [{"member": "(+3/+2)", "note": "It lies on the quasi-cubic site of C and the quasi-cubic site of Si. HSE06's is over 2.5."}, {"member": "(+2/+1)", "note": "It lies on the quasi-cubic site of C and the quasi-cubic site of Si. Its own record has further notes. HSE06's is not found, as the level stops moving. In HSE06 the carrier moves to other atoms on the way to the conduction band, and the curves follow it."}, {"member": "(+1/0)", "note": "It lies on the quasi-cubic site of C and the quasi-cubic site of Si. Its own record has further notes. DD-r²SCAN's rests on an extended curve.", "HSE06": 0.07, "HISS": 0.09, "r²SCAN": 0.03}, {"member": "(0/-1)", "note": "It lies on the hexagonal site of C and the hexagonal site of Si. Its own record has further notes. DD-r²SCAN's and HISS's rest on an extended curve.", "HSE06": 0.0, "DD-r²SCAN": 0.03, "HISS": 0.01, "r²SCAN": 0.01}]}, {"quantity": "the classical barrier to capturing a hole, in eV, where the level is in the gap and the curves give one under 2.5", "methods_and_checks": ["DFT, in supercells of 120 to 224 sites, with the screened hybrid HSE06, r²SCAN with 1/ε∞ of exact exchange (DD-r²SCAN), the middle-range hybrid HISS and plain r²SCAN. Each has its own band edges and its own curves, along the line between the two charges' minima. A small v is a vacancy. These missed their lab check: half of 16 in HSE06 were 0.12 to 2.3 eV where the measured activation energy is under 0.09, so a high one doesn't show that the real capture is slow."], "members": [{"member": "(+3/+2)", "note": "It lies on the quasi-cubic site of C and the quasi-cubic site of Si. HSE06's and HISS's rest on an extended curve.", "HSE06": 0.01, "DD-r²SCAN": 0.03, "HISS": 0.01, "r²SCAN": 0.0}, {"member": "(+2/+1)", "note": "It lies on the quasi-cubic site of C and the quasi-cubic site of Si. Its own record has further notes. r²SCAN's rests on an extended curve."}, {"member": "(+1/0)", "note": "It lies on the quasi-cubic site of C and the quasi-cubic site of Si. Its own record has further notes. HSE06's, DD-r²SCAN's and r²SCAN's rest on an extended curve."}, {"member": "(0/-1)", "note": "It lies on the hexagonal site of C and the hexagonal site of Si. Its own record has further notes. HSE06's is over 2.5."}]}]}